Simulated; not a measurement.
{"formula": "YGa2", "space_group": "P6/mmm", "property": "relaxed structure and ground state", "method": {"name": "SCAN", "program": "VASP 6.6.1", "in_general": "The crystal is relaxed with density functional theory in VASP, a plane-wave PAW code, using SCAN, a meta-GGA functional, with spin. DFT starts from a learned potential's guess (PET-MAD or PET-OMat) where that lies near the starting structure, and from the starting structure too where the guess goes far. A few collinear magnetic orders are tried wherever a moment survives, and the relaxation keeps the starting symmetry unless such an order lowers it. All this is at 0 K, for perfectly ordered crystals, without zero-point energy, spin–orbit coupling, a Hubbard U or long-range dispersion forces. VASP gives the energies, forces and stresses, and our own optimiser moves the atoms and the cell, with the stress corrected for the finite cutoff."}, "values": {"volume_Å3_per_atom": 20.62, "density_g_per_cm3": 6.13, "formation_energy_eV_per_atom": -0.802, "band_gap_eV": 0.0, "magnetic_order": "none"}, "structure": {"cell": {"a": 4.173, "c": 4.101}, "sites": [["Y", "1a", 0, 0, 0], ["Ga", "2d", "1/3", "2/3", 0.5]], "relaxed_in": "SCAN", "starting_structure": "a measured one from the Crystallography Open Database", "before_relaxation": {"space_group": "P6/mmm", "cell": {"a": 4.217, "c": 4.111}, "sites": [["Y", "1a", 0, 0, 0], ["Ga", "2d", "1/3", "2/3", 0.5]]}}, "measured": ["Measured at an unlisted temperature: a = 4.217 Å and c = 4.111 Å (Yatsenko et al., Journal of the Less-Common Metals 64, 185, 1979; COD 1523117). The relaxed volume is 2.3% smaller."], "notes_on_the_results": {"notes": ["Relaxed YGa₂: space group P6/mmm, 3 atoms in the primitive cell, 20.62 Å³ per atom, 6.13 g/cm³", "Neighbours: Y has 12 Ga at 3.16 Å. Ga has 3 Ga at 2.41 Å and 6 Y at 3.16 Å.", "Formation energy: −0.802 eV per atom, from hcp Y (space group P6_3/mmc, ferromagnetic in SCAN, unlike the real metal) and α-Ga (space group Cmce).", "Magnetism: no moments. No lower state came from starting with parallel spins.", "Band gap (SCAN): none, so it is a metal. The density of states at the Fermi level, averaged over about 0.1 eV, is 0.37 per eV per atom."]}, "run_times": {"this_calculation": ["VASP, SCAN single point, 3 runs (3 atoms, light settings): from 1.9 min (8×8×8 k-mesh) to 8.7 min (5×5×5 k-mesh, spin-polarised) on 4 vCPUs (AMD EPYC), summing to 15 min.", "The learned potential PET-OMat, finite-difference Hessian to precondition DFT's relaxation, 2 runs (3 atoms): 10 to 13 s each on 4 vCPUs (AMD EPYC).", "VASP, SCAN relaxation (3 atoms, 392 k-points, 3 steps): 3.7 min on 4 vCPUs (AMD EPYC).", "VASP, SCAN relaxation (3 atoms, 13×13×13 k-mesh, 4 steps): 5.2 min on 16 vCPUs (Intel Xeon).", "VASP, SCAN single point with band energies (3 atoms, 10×10×10 k-mesh, bands at 171 k-points): 4.5 min on 4 vCPUs (AMD EPYC).", "Together these used 2.9 vCPU-hours."]}}